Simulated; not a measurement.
{"formula": "CoNi9Ge2", "space_group": "P4/mmm", "property": "magnetic moments under pressure", "method": {"name": "r²SCAN, from cells of slightly less and more volume with the shape and atoms relaxed, at 0 K", "program": "dft", "known_error": "In our tests of r²SCAN on three strongly magnetic metals, the net moment's fall with pressure was within 12% of the measured one in two of them, but three times too small in YFe₂, and in 29 crystals whose d ln m/d ln V was 1 or more, another meta-GGA found no magnetic order in half, and typically differed by a factor of two in the rest."}, "notes": ["The remaining notes are on the crystal's structure and ground state.", "r²SCAN puts the magnetic metals Cr, Fe and Co too low in energy beside many of their compounds, so one that has been made can seem unstable, most of all where that element is among its competing phases.", "r²SCAN can give a metal moments that are too large, or that the real one lacks, and can choose the wrong order."], "caution": "The crystal's structure or ground state is in some doubt; see the notes after the results.", "values": {"log_moment_slope_with_log_volume": 0.67, "hydrostatic_bulk_modulus_GPa": 213}, "structure": {"cell": {"a": 3.523, "c": 10.559}, "sites": [["Co", "1a", 0, 0, 0], ["Ni", "1c", 0.5, 0.5, 0], ["Ni", "2e", 0, 0.5, 0.5], ["Ni", "2h", 0.5, 0.5, 0.3329], ["Ni", "4i", 0, 0.5, 0.1636], ["Ge", "2g", 0, 0, 0.3324]], "relaxed_in": "r²SCAN", "starting_structure": "a calculated one from the Alexandria database"}, "ground_state": {"method": "r²SCAN", "program": "dft", "energy_above_hull_meV_per_atom": 21, "magnetic_order": "ferromagnetic", "kind_of_order_is_decided_in_this_method": false}, "notes_on_the_results": {"notes": ["With 2% less and more volume (steps of 0.02 in ln V), and the shape and atoms relaxed, in the same magnetic order, the pressure changes by +4.47 and −4.05 GPa, which is a bulk modulus of 213 GPa. Each 1% of volume changes a by 0.33% and c by 0.33%.", "The integral of the spin density's size, which is 0.56 μB per atom, changes by −1.35% when squeezed and by +1.35% when stretched, so d ln m/d ln V is 0.67. The net moment changes by −0.031 and +0.028 μB per formula unit.", "The remaining notes are on the crystal's structure and ground state.", "The magnetic order is undecided, since the lowest states are too close to rank with confidence."]}, "run_times": {"this_property": ["r²SCAN relaxation in a fixed cell, 5 runs (12 atoms, 726 k-points, spin-polarised): from 37 s (1 step) to 66 s (3 steps) on 16 vCPUs (Intel Xeon), summing to 4.0 min."]}}